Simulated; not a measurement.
{"series": "Ions by the loss of I from SiHₙFI, in the gas", "what_changes": "the number of H ligands, n", "about": "These values are gathered from the members' own records, and the series may have further members that aren't given here. A pair of members is compared in the methods that have both. The methods disagree on it if two put it in opposite orders, each by more than any stated margin, and it's otherwise too close to tell if one is within that margin. Signs are counted likewise. A percentage is null where the mean size is within the margin. Agreement between methods doesn't show that they're right.", "quantities": [{"quantity": "the threshold at 0 K of dissociative attachment, with the electron on what is lost, in eV", "methods_and_checks": ["A threshold is the least energy that an electron has to bring for the parts at rest, with no barrier or resonance calculated, and a negative one means that the step gives out energy. Single points in PySCF, in a triple-zeta basis with diffuse functions (quadruple zeta for CCSD(T)), on ωB97X-D3(BJ) structures, with a shared spin–orbit shift and, unless the value is vertical, zero-point energy. A member may never have been made. Each ion has the lowest form that any start reached. Other isomers weren't searched for, and may lie lower. Thresholds of attachment aren't checked against measurements."], "members": [{"member": "e⁻ + SiFI → SiF + I⁻", "ωB97M-V": 0.15, "PBE0-D3(BJ)": 0.15, "r²SCAN-D4": 0.13, "B2GP-PLYP-D3(BJ)": 0.15, "CCSD(T)": 0.08}, {"member": "e⁻ + SiHFI → SiHF + I⁻", "ωB97M-V": -1.23, "PBE0-D3(BJ)": -0.82, "r²SCAN-D4": -0.73, "B2GP-PLYP-D3(BJ)": -0.96, "CCSD(T)": -1.14}, {"member": "e⁻ + SiH2FI → SiH2F + I⁻", "ωB97M-V": 0.34, "PBE0-D3(BJ)": 0.29, "r²SCAN-D4": 0.21, "B2GP-PLYP-D3(BJ)": 0.34, "CCSD(T)": 0.31}], "agreement": {"margin": 0.05, "all methods": {"on_each_member's_sign": {"agree": 3, "disagree": 0}, "on_each_pair's_order": {"agree": 3, "disagree": 0}}, "PBE0-D3(BJ) against ωB97M-V": {"on_each_member's_sign": {"agree": 3, "disagree": 0}, "on_each_pair's_order": {"agree": 3, "disagree": 0}, "mean_difference": 0.12, "mean_absolute_difference_as_percent_of_the_mean_size": 26.7, "mean_absolute_difference_in_changes_between_members_as_percent_of_their_mean_size": 29.3}, "r²SCAN-D4 against ωB97M-V": {"on_each_member's_sign": {"agree": 3, "disagree": 0}, "on_each_pair's_order": {"agree": 3, "disagree": 0}, "mean_difference": 0.117, "mean_absolute_difference_as_percent_of_the_mean_size": 37.8, "mean_absolute_difference_in_changes_between_members_as_percent_of_their_mean_size": 40.1}, "B2GP-PLYP-D3(BJ) against ωB97M-V": {"on_each_member's_sign": {"agree": 3, "disagree": 0}, "on_each_pair's_order": {"agree": 3, "disagree": 0}, "mean_difference": 0.09, "mean_absolute_difference_as_percent_of_the_mean_size": 15.7, "mean_absolute_difference_in_changes_between_members_as_percent_of_their_mean_size": 17.2}, "CCSD(T) against ωB97M-V": {"on_each_member's_sign": {"agree": 3, "disagree": 0}, "on_each_pair's_order": {"agree": 3, "disagree": 0}, "mean_difference": -0.00333, "mean_absolute_difference_as_percent_of_the_mean_size": 11.0, "mean_absolute_difference_in_changes_between_members_as_percent_of_their_mean_size": 10.2}}}, {"quantity": "the threshold at 0 K of dissociative ionisation, in eV", "methods_and_checks": ["A threshold is the least energy that an electron has to bring for the parts at rest, with no barrier or resonance calculated, and a negative one means that the step gives out energy. Single points in PySCF, in a triple-zeta basis with diffuse functions (quadruple zeta for CCSD(T)), on ωB97X-D3(BJ) structures, with a shared spin–orbit shift and, unless the value is vertical, zero-point energy. A member may never have been made. Each ion has the lowest form that any start reached. Other isomers weren't searched for, and may lie lower. The check that follows covers only the members that are marked as within it. On 16 measured thresholds of dissociative ionisation (of halomethanes, three hydrides and three carbonyls), ωB97M-V is off by a mean of 0.25 eV (2.1%), which passes the limit of 3% that was set beforehand, as do its trends."], "members": [{"member": "e⁻ + SiFI → SiF⁺ + I + 2 e⁻", "ωB97M-V": 10.24, "PBE0-D3(BJ)": 10.65, "r²SCAN-D4": 10.7, "B2GP-PLYP-D3(BJ)": 10.4, "CCSD(T)": 10.38}, {"member": "e⁻ + SiHFI → SiHF⁺ + I + 2 e⁻", "ωB97M-V": 11.14, "PBE0-D3(BJ)": 11.47, "r²SCAN-D4": 11.49, "B2GP-PLYP-D3(BJ)": 11.28, "CCSD(T)": 11.29}, {"member": "e⁻ + SiH2FI → SiH2F⁺ + I + 2 e⁻", "ωB97M-V": 11.22, "PBE0-D3(BJ)": 11.46, "r²SCAN-D4": 11.48, "B2GP-PLYP-D3(BJ)": 11.28, "CCSD(T)": 11.29}], "agreement": {"margin": 0.05, "all methods": {"on_each_member's_sign": {"agree": 3, "disagree": 0}, "on_each_pair's_order": {"agree": 2, "disagree": 0, "too_close_to_tell": 1}}, "PBE0-D3(BJ) against ωB97M-V": {"on_each_member's_sign": {"agree": 3, "disagree": 0}, "on_each_pair's_order": {"agree": 2, "disagree": 0, "too_close_to_tell": 1}, "mean_difference": 0.327, "mean_absolute_difference_as_percent_of_the_mean_size": 3.0, "mean_absolute_difference_in_changes_between_members_as_percent_of_their_mean_size": 17.3}, "r²SCAN-D4 against ωB97M-V": {"on_each_member's_sign": {"agree": 3, "disagree": 0}, "on_each_pair's_order": {"agree": 2, "disagree": 0, "too_close_to_tell": 1}, "mean_difference": 0.357, "mean_absolute_difference_as_percent_of_the_mean_size": 3.3, "mean_absolute_difference_in_changes_between_members_as_percent_of_their_mean_size": 20.4}, "B2GP-PLYP-D3(BJ) against ωB97M-V": {"on_each_member's_sign": {"agree": 3, "disagree": 0}, "on_each_pair's_order": {"agree": 2, "disagree": 0, "too_close_to_tell": 1}, "mean_difference": 0.12, "mean_absolute_difference_as_percent_of_the_mean_size": 1.1, "mean_absolute_difference_in_changes_between_members_as_percent_of_their_mean_size": 10.2}, "CCSD(T) against ωB97M-V": {"on_each_member's_sign": {"agree": 3, "disagree": 0}, "on_each_pair's_order": {"agree": 2, "disagree": 0, "too_close_to_tell": 1}, "mean_difference": 0.12, "mean_absolute_difference_as_percent_of_the_mean_size": 1.1, "mean_absolute_difference_in_changes_between_members_as_percent_of_their_mean_size": 8.2}}}, {"quantity": "the threshold at 0 K of dissociative attachment, with the electron on what remains, in eV", "methods_and_checks": ["A threshold is the least energy that an electron has to bring for the parts at rest, with no barrier or resonance calculated, and a negative one means that the step gives out energy. Single points in PySCF, in a triple-zeta basis with diffuse functions (quadruple zeta for CCSD(T)), on ωB97X-D3(BJ) structures, with a shared spin–orbit shift and, unless the value is vertical, zero-point energy. A member may never have been made. Each ion has the lowest form that any start reached. Other isomers weren't searched for, and may lie lower. Thresholds of attachment aren't checked against measurements."], "members": [{"member": "e⁻ + SiFI → SiF⁻ + I", "ωB97M-V": 2.33, "PBE0-D3(BJ)": 2.17, "r²SCAN-D4": 2.11, "B2GP-PLYP-D3(BJ)": 2.29, "CCSD(T)": 2.19}, {"member": "e⁻ + SiHFI → SiHF⁻ + I", "ωB97M-V": 1.07, "PBE0-D3(BJ)": 1.27, "r²SCAN-D4": 1.31, "B2GP-PLYP-D3(BJ)": 1.27, "CCSD(T)": 1.11}, {"member": "e⁻ + SiH2FI → SiH2F⁻ + I", "ωB97M-V": 1.72, "PBE0-D3(BJ)": 1.88, "r²SCAN-D4": 1.9, "B2GP-PLYP-D3(BJ)": 1.92, "CCSD(T)": 1.79}], "agreement": {"margin": 0.05, "all methods": {"on_each_member's_sign": {"agree": 3, "disagree": 0}, "on_each_pair's_order": {"agree": 3, "disagree": 0}}, "PBE0-D3(BJ) against ωB97M-V": {"on_each_member's_sign": {"agree": 3, "disagree": 0}, "on_each_pair's_order": {"agree": 3, "disagree": 0}, "mean_difference": 0.0667, "mean_absolute_difference_as_percent_of_the_mean_size": 10.2, "mean_absolute_difference_in_changes_between_members_as_percent_of_their_mean_size": 28.6}, "r²SCAN-D4 against ωB97M-V": {"on_each_member's_sign": {"agree": 3, "disagree": 0}, "on_each_pair's_order": {"agree": 3, "disagree": 0}, "mean_difference": 0.0667, "mean_absolute_difference_as_percent_of_the_mean_size": 12.5, "mean_absolute_difference_in_changes_between_members_as_percent_of_their_mean_size": 36.5}, "B2GP-PLYP-D3(BJ) against ωB97M-V": {"on_each_member's_sign": {"agree": 3, "disagree": 0}, "on_each_pair's_order": {"agree": 3, "disagree": 0}, "mean_difference": 0.12, "mean_absolute_difference_as_percent_of_the_mean_size": 8.6, "mean_absolute_difference_in_changes_between_members_as_percent_of_their_mean_size": 19.0}, "CCSD(T) against ωB97M-V": {"on_each_member's_sign": {"agree": 3, "disagree": 0}, "on_each_pair's_order": {"agree": 3, "disagree": 0}, "mean_difference": -0.01, "mean_absolute_difference_as_percent_of_the_mean_size": 4.9, "mean_absolute_difference_in_changes_between_members_as_percent_of_their_mean_size": 16.7}}}]}